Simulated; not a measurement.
{"formula": "Ga2SiS", "space_group": "I-42d", "property": "orbital make-up of the electronic states", "method": {"name": "r²SCAN, with Löwdin's projections of the states", "program": "our DFT code", "known_error": "In our tests on 61 crystals, our DFT code and VASP agreed within 0.05 eV on a centre and 1 point on a share nine times in ten, but another choice of orbitals often changes a share by 10 to 60% of itself, and typically moves a centre by 0.1 eV, or by 0.3 for an early metal's d and 0.7 for a metal's p."}, "notes": ["Our DFT code projects the states on free atoms' orbitals, made orthogonal by Löwdin's method, and our own script averages over energy, so counts and shares are approximate.", "A shell's centre is the mean energy of the middle 80% of its filled states, over all its element's atoms, and its marks are the means around their 10% and 90% points. Its count includes its share of the bonds, so a formally empty shell has one too.", "Energies are from the valence-band top, and states are counted down to −17 eV. A shell may have gaps between its marks, so its centre is a mean and needn't be a level. Weight in a distant band can pull a mark far out, and the centre too.", "The shares of the highest filled and the lowest empty state are means over any states that are degenerate with them. Those within 0.3 eV can differ, since a flatter band nearby can outweigh that state.", "The rest of the states lies in shells that aren't named, such as most elements' outer s, or in no orbital, as between the atoms.", "The remaining notes are on the crystal's structure and ground state.", "The gap in r²SCAN is typically 20 to 30% too narrow, by our tests."], "structure": {"cell": {"a": 5.536, "c": 11.236}, "sites": [["Ga", "8d", 0.2392, 0.25, 0.125], ["Si", "4a", 0, 0, 0], ["S", "4b", 0, 0, 0.5]], "relaxed_in": "r²SCAN", "starting_structure": "a calculated one from the Alexandria database"}, "values": {"filled_shells": {"Ga 4s": {"electrons_per_atom": 1.1, "centre_eV": -6.43, "lower_mark_eV": -10.5, "upper_mark_eV": -2.1}, "Ga 4p": {"electrons_per_atom": 1.8, "centre_eV": null, "lower_mark_eV": null, "upper_mark_eV": -0.6}, "Si 3p": {"electrons_per_atom": 3.0, "centre_eV": -2.27, "lower_mark_eV": -6.6, "upper_mark_eV": -0.4}, "S 3p": {"electrons_per_atom": 4.5, "centre_eV": -3.96, "lower_mark_eV": -6.6, "upper_mark_eV": -1.6}}, "shares_within_0.3_eV_of_the_valence_band_top_percent": {"Si 3p": 47, "Ga 4p": 28, "S 3p": 20, "Ga 4s": 3, "the rest": 2}, "shares_within_0.3_eV_of_the_conduction_band_bottom_percent": {"Ga 4p": 49, "Ga 4s": 17, "Si 3p": 7, "S 3p": 4, "the rest": 23}, "shares_of_the_highest_filled_state_percent": {"Si 3p": 42, "Ga 4p": 28, "S 3p": 28, "the rest": 2}, "shares_of_the_lowest_empty_state_percent": {"Ga 4p": 36, "Ga 4s": 29, "Si 3p": 10, "S 3p": 1, "the rest": 24}}, "ground_state": {"method": "r²SCAN", "program": "our DFT code", "energy_above_hull_meV_per_atom": 51, "magnetic_order": "none"}, "notes_on_the_results": {"notes": ["Part of Ga 4p lies far down, among the s bands, which pull its lower mark down to −11.4 eV, and can pull its centre too, which comes out at −3.97 eV, so neither is given as a value."]}, "run_times": {"this_property": ["Our DFT code, r²SCAN single point with density of states (8 atoms, 5×5×5 k-mesh, 11×11×11 k-mesh for the density of states): 12 s on 16 vCPUs (AMD EPYC)."]}}